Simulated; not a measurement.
{"formula": "YMg2Pd4In", "space_group": "R-3m", "property": "optical response and colour of a metal", "method": {"name": "r²SCAN", "program": "dft", "known_error": "In our tests on 21 metals, its reflectance near 633 nm missed the measured one by 4 percentage points in the median, but by 19 to 28 in copper, TiN and AuAl₂, and in an earlier test by 38 in VN."}, "notes": ["The spectrum is that of independent particles, without local fields or spin–orbit coupling. The free electrons' damping isn't calculated, but taken as 0.1 eV. The transitions between bands are smeared by 0.1 eV, and their lifetimes, which would smooth peaks and dips, are left out.", "A reflectance is a flat surface's at normal incidence, and the colour is that of its mirror reflection in daylight. They and ε are means over polarisations. The film is free-standing and has that mean ε, and the sunlight is AM1.5G. The sphere is far smaller than the wavelength, and a value for a range is a mean over photon energy.", "The lowest plasmon is taken as the first energy at which ε₁ rises through zero with an ε₂ under 2, or under 5 if that zero is sharp. The strongest peak of energy loss can lie far higher. Over 8 eV ε₁ often grazes zero, so the plasmon can be many eV wide, and another zero could have counted. Its energy hasn't been tested against measurement."], "values": {"unscreened_plasma_energy_of_free_electrons_eV": 5.6, "least_unscreened_plasma_energy_over_polarisations_eV": 5.14, "polarisation_of_plasmon_and_onset": "across c", "lowest_plasmon_eV": 11.87, "interband_onset_eV": null, "reflectance_percent": {"450 nm": 42, "550 nm": 57, "633 nm": 66, "650 nm": 67}, "permittivity_at_633_nm": {"ε1": -7.8, "ε2": 13}, "interband_ε2": {"0.5 eV": 47, "0.75 eV": 36, "1 eV": 27, "1.25 eV": 18, "1.5 eV": 20, "2 eV": 12, "3 eV": 7.6, "5 eV": 5.4}, "plasmonic_quality_−ε1/ε2_at_633_nm": 0.62, "colour_CIELAB": {"L*": 80, "a*": 3, "b*": 15, "C*": 16}, "sunlight_absorbed_by_an_opaque_piece_percent": 35, "daylight_through_a_10_nm_film_percent": 37, "width_of_hyperbolic_range_eV": 0.0, "absorption_of_a_small_sphere_in_water_um2_per_um3": {"400 to 700 nm": 26, "700 to 1350 nm": 4.7}, "mean_interband_ε2_from_800_to_2500_nm": 29}, "structure": {"cell": {"a": 4.65, "c": 22.679}, "sites": [["Y", "3a", 0, 0, 0], ["Mg", "6c", 0, 0, 0.247], ["Pd", "6c", 0, 0, 0.1265], ["Pd", "6c", 0, 0, 0.3802], ["In", "3b", 0, 0, 0.5]], "relaxed_in": "r²SCAN", "starting_structure": "a calculated one from the Alexandria database"}, "ground_state": {"method": "r²SCAN", "program": "dft", "energy_above_hull_meV_per_atom": 58, "magnetic_order": "none"}, "notes_on_the_results": {"notes": ["The free electrons' plasma energy is 5.60 eV (5.8 across c and 5.1 along c). The plasmon is given for light polarised across c, where the crystal conducts best. That polarisation's ε₁ first rises through zero at 2.58 eV, but with an ε₂ of 5.7 that is too damped to count as a plasmon. The lowest zero that is sharp, or has little loss, is the plasmon at 11.87 eV.", "For light polarised across c, the ε₂ of the transitions between bands is already over 1 at 0.3 eV, the lowest energy that is looked at, so no onset is given. A clear window, in which it stays under 1 just above the plasmon, is looked for only where the plasmon lies under 5 eV.", "At 633 nm, depending on the polarisation, it reflects 69% across c and 61% along c, a contrast of 8 points.", "Between 0.5 and 5 eV, a small sphere of it in water absorbs with its most prominent peak at 2.41 eV, where its cross-section for each volume is 34 μm² per μm³ and ε is −2.2 + 5.5i for the polarisation that absorbs most. By 5 eV that cross-section has risen further, to 86. The sphere's plasmon needs ε₁ near −3.5 and a small ε₂.", "From 2.58 eV to 3.61 eV, ε₁ is negative for one polarisation and positive for another, and that is the widest of several such stretches. But to count as hyperbolic it has to be larger in size than ε₂ in both, and no such range is 0.05 eV wide. Within that stretch it comes nearest at 3.08 eV, where ε is 3.1 + 8.5i across c and −4.8 + 7.4i along c."]}, "run_times": {"this_property": ["r²SCAN single point with independent-particle optics (8 atoms, 500 k-points, 128 bands, k·p interpolation between the k-points): 82 s on 4 vCPUs (AMD EPYC)."]}}